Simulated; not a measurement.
{"formula": "ZrO", "space_group": "P-62m", "property": "relaxed structure and formation energy", "method": {"name": "r²SCAN", "program": "dft", "known_error": "On oxides and halides in our tests, it missed measured formation enthalpies by 0.07 eV per atom and volumes by 1% on average."}, "notes": ["A learned potential took the relaxation's first steps, and DFT finished it. No distortion of lower symmetry was looked for, except any that an order of spins or orbitals brings, so the crystal may be unstable against one.", "The hull is built from a list of measured and predicted phases of these elements, in the same method. Most of those were relaxed by a learned potential and then loosely by DFT, which in a few left the potential's cell as it was.", "In our tests the cohesive energies of 22 transition metals missed by 0.4 eV per atom on average, and a compound carries its elements' errors in proportion.", "The states at the Fermi level are averaged over about 0.1 eV.", "A label such as Zr1 counts that element's sites, in the structure's order.", "The formation energy is relative to ω-Zr (lower in r²SCAN than its usual form) and O₂ molecules."], "caution": "Some of these results are doubtful; see the notes after them.", "values": {"formation_energy_eV_per_atom": -2.905, "energy_above_hull_meV_per_atom": 0, "cohesive_energy_eV_per_atom": 7.17, "band_gap_eV": 0.0, "states_at_fermi_level_per_eV_per_atom": 0.02, "unenhanced_sommerfeld_coefficient_mJ_per_K2_per_mol_of_atoms": 0.06, "density_g_per_cm3": 6.92, "volume_Å3_per_atom": 12.87, "magnetic_order": "none", "dimensions_of_bonding": 3, "is_polar": false, "nearest_neighbours_Å": {"Zr–O": 2.14}, "neighbours": {"Zr1": "3 O at 2.14 Å and 2 Zr at 3.19 Å [ZrO₃ trigonal plane]", "Zr2": "6 O at 2.26 Å and 3 Zr at 3.05 Å [ZrO₆ trigonal prism]", "O": "5 Zr (1 at 2.14 and 4 at 2.26 Å)"}, "lowest_mixture_of_other_formulas": [{"formula": "ZrO2", "space_group": "P2_1/c", "share_of_atoms": 0.5, "formation_energy_eV_per_atom": -3.742, "structure_is_from": "the Materials Project"}, {"formula": "Zr2O", "space_group": "P-31m", "share_of_atoms": 0.5, "formation_energy_eV_per_atom": -1.985, "structure_is_from": "OQMD"}], "energy_above_that_mixture_meV_per_atom": -42}, "measured": ["Measured on ZrO (Fm-3m): volume 12.33 Å³/atom (diffraction)."], "structure": {"cell": {"a": 5.285, "c": 3.192}, "sites": [["Zr", "1a", 0, 0, 0], ["Zr", "2d", "1/3", "2/3", 0.5], ["O", "3f", 0.4057, 0, 0]], "relaxed_in": "r²SCAN", "before_relaxation": {"source": "a calculated one from the Materials Cloud three-dimensional crystals database, as copied in the data set Massive Atomic Diversity", "space_group": "P-62m", "cell": {"a": 5.249, "c": 3.161}, "sites": [["Zr", "1a", 0, 0, 0], ["Zr", "2d", "1/3", "2/3", 0.5], ["O", "3f", 0.4065, 0, 0]]}}, "notes_on_the_results": {"notes": ["Learned potentials relaxed some other structures of this formula and put them higher, and DFT didn't calculate them. The nearest is in space group Fm-3m, and is estimated to lie about 445 meV per atom higher.", "The relaxed crystal is itself among the listed phases, one built by analogy with a form of TiO.", "No lower state came from starting with parallel or opposed spins.", "It has no gap, as the valence and conduction bands overlap, by at least 0.39 eV.", "Its bands, in r²SCAN, touch or overlap only slightly, and that functional can close a real gap."]}, "run_times": {"relaxation_and_ground_state": ["r²SCAN single point, 11 runs: from 4 s (6 atoms, 324 k-points, light settings) to 49 s (12 atoms, 180 k-points, spin-polarised, light settings) on 4 vCPUs, summing to 4.5 min.", "r²SCAN relaxation (6 atoms, 588 k-points, 8 steps): 40 s on 4 vCPUs (AMD EPYC).", "r²SCAN single point with band energies, 2 runs (6 atoms, 768 k-points): 16 s (bands at 6 k-points) and 17 s (bands at 242 k-points) on 4 vCPUs.", "r²SCAN single point with band energies (6 atoms, 768 k-points, bands at 700 k-points): 10 s on 16 vCPUs (AMD EPYC).", "Together these used 25 vCPU-minutes."]}}